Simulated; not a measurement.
{"formula": "NbPt6In", "space_group": "P4/mmm", "property": "plasma frequency and Fermi velocity", "method": {"name": "r²SCAN", "program": "The DFT code and BoltzTraP2 26.3.1", "known_error": "In our tests on 28 metals, its plasma frequencies missed the measured ones by 13% in the median and were mostly too high, most of all in the magnets Fe and FeSn, at 1.7 and 2.6 times the measured."}, "notes": ["BoltzTraP2 interpolated the bands from 6851 irreducible k-points. The sums over the Fermi surface are at 300 K, without spin–orbit coupling. The plasma frequency is Drude's, unscreened. All electrons are taken to have one mean free path λ, which isn't calculated. Correlations that make electrons heavier are left out."], "values": {"plasma_frequency_eV": 1.88, "rms_fermi_velocity_1e5_m_per_s": 3.78, "resistivity_times_mean_free_path_1e-16_ohm_m2": 62.5, "lowest_plasma_frequency_eV": 1.76, "highest_plasma_frequency_eV": 2.08, "resistivity_times_mean_free_path_along_best_axis_1e-16_ohm_m2": 48.9, "resistivity_times_mean_free_path_along_worst_axis_1e-16_ohm_m2": 72.7}, "structure": {"cell": {"a": 3.996, "c": 7.98}, "sites": [["Nb", "1a", 0, 0, 0], ["Pt", "1c", 0.5, 0.5, 0], ["Pt", "1d", 0.5, 0.5, 0.5], ["Pt", "4i", 0, 0.5, 0.239], ["In", "1b", 0, 0, 0.5]], "relaxed_in": "r²SCAN", "starting_structure": "a calculated one from the Alexandria database"}, "ground_state": {"method": "r²SCAN", "program": "dft", "energy_above_hull_meV_per_atom": 0, "magnetic_order": "none"}, "notes_on_the_results": {"notes": ["The plasma frequency is 1.76 eV in the ab plane and 2.08 along c, with a root mean square of 1.88. On their own k-mesh, these sums have 0.15 states per eV and atom at the Fermi level.", "The resistivity times λ is 72.7 × 10⁻¹⁶ Ω m² in the ab plane and 48.9 along c, with a harmonic mean of 62.5."]}, "run_times": {"this_property": ["r²SCAN single point with band energies, 2 runs (8 atoms, 384 k-points): 41 s (bands at 65 k-points) and 50 s (bands at 165 k-points) on 4 vCPUs (AMD EPYC).", "r²SCAN single point with band energies, 15 runs (8 atoms, 384 k-points): from 11 s (bands at 369 k-points) to 24 s (bands at 1,142 k-points) on 16 vCPUs (AMD EPYC), summing to 4.1 min.", "BoltzTraP2, band interpolation and Boltzmann transport, 5 runs (8 atoms, 7 bands): from 4 s (65 irreducible k-points) to 61 s (2,465 irreducible k-points) on 4 vCPUs (AMD EPYC), summing to 89 s.", "BoltzTraP2, band interpolation and Boltzmann transport (8 atoms, 7 bands, 6,851 irreducible k-points): 3.4 min on 32 vCPUs (Intel Xeon).", "Together these used 3.1 vCPU-hours."]}}